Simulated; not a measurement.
{"formula": "C8H6Br2O2", "space_group": "P2_1/c", "property": "orbital make-up of the electronic states", "method": {"name": "r²SCAN+rVV10, with Löwdin's projections of the states", "program": "our DFT code", "known_error": "In our tests on 61 crystals, our DFT code and VASP agreed within 0.05 eV on a centre and 1 point on a share nine times in ten, but another choice of orbitals often changes a share by 10 to 60% of itself, and typically moves a centre by 0.1 eV, or by 0.3 for an early metal's d and 0.7 for a metal's p."}, "notes": ["Our DFT code projects the states on free atoms' orbitals, made orthogonal by Löwdin's method, and our own script averages over energy, so counts and shares are approximate.", "A shell's centre is the mean energy of the middle 80% of its filled states, over all its element's atoms, and its marks are the means around their 10% and 90% points. Its count includes its share of the bonds, so a formally empty shell has one too.", "Energies are from the valence-band top, and states are counted down to −12 eV. A shell may have gaps between its marks, so its centre is a mean and needn't be a level. Weight in a distant band can pull a mark far out, and the centre too.", "The shares of the highest filled and the lowest empty state are means over any states that are degenerate with them. Those within 0.3 eV can differ, since a flatter band nearby can outweigh that state.", "The rest of the states lies in shells that aren't named, such as most elements' outer s, or in no orbital, as between the atoms.", "These states are calculated without spin–orbit coupling, which would split Br 4p.", "The remaining notes are on the crystal's structure and ground state.", "In a crystal of molecules, the gap in r²SCAN+rVV10 was typically 35 to 45% narrower than by G₀W₀ in our tests."], "caution": "Some of these results are doubtful; see the notes after them.", "structure": {"cell": {"a": 4.836, "b": 25.358, "c": 8.155, "beta": 121.15}, "sites": [["C", "4e", 0.0233, 0.0799, 0.4422], ["C", "4e", 0.0447, 0.6553, 0.2538], ["C", "4e", 0.0759, 0.6318, 0.1108], ["C", "4e", 0.0811, 0.1281, 0.151], ["C", "4e", 0.0987, 0.1555, 0.9945], ["C", "4e", 0.1475, 0.052, 0.3486], ["C", "4e", 0.1761, 0.075, 0.2018], ["C", "4e", 0.309, 0.0422, 0.1083], ["H", "4e", 0.006, 0.0618, 0.5569], ["H", "4e", 0.1183, 0.6959, 0.2923], ["H", "4e", 0.1751, 0.6542, 0.0399], ["H", "4e", 0.2261, 0.0117, 0.3886], ["H", "4e", 0.2688, 0.1386, 0.9613], ["H", "4e", 0.4968, 0.5249, 0.6164], ["O", "4e", 0.3324, 0.0573, 0.9721], ["O", "4e", 0.3999, 0.5052, 0.6828], ["Br", "4e", 0.2159, 0.2298, 0.0487], ["Br", "4e", 0.3254, 0.6473, 0.744]], "relaxed_in": "r²SCAN+rVV10", "starting_structure": "a measured one from the Crystallography Open Database"}, "values": {"filled_shells": {"C 2p": {"electrons_per_atom": 2.7, "centre_eV": -4.56, "lower_mark_eV": -9.3, "upper_mark_eV": -0.7}, "H 1s": {"electrons_per_atom": 0.6, "centre_eV": -5.72, "lower_mark_eV": -10.2, "upper_mark_eV": -2.7}, "O 2p": {"electrons_per_atom": 4.7, "centre_eV": -3.99, "lower_mark_eV": -8.5, "upper_mark_eV": -1.1}, "Br 4p": {"electrons_per_atom": 5.0, "centre_eV": -1.44, "lower_mark_eV": -4.7, "upper_mark_eV": -0.3}}, "shares_within_0.3_eV_of_the_valence_band_top_percent": {"C 2p": 51, "Br 4p": 46, "O 2p": 2, "H 1s": 1, "the rest": 1}, "shares_within_0.3_eV_of_the_conduction_band_bottom_percent": {"C 2p": 71, "O 2p": 14, "Br 4p": 9, "the rest": 6}, "shares_of_the_highest_filled_state_percent": {"Br 4p": 53, "C 2p": 45, "O 2p": 1, "the rest": 1}, "shares_of_the_lowest_empty_state_percent": {"C 2p": 71, "O 2p": 12, "Br 4p": 10, "the rest": 6}}, "ground_state": {"method": "r²SCAN+rVV10", "program": "our DFT code", "energy_above_hull_meV_per_atom": 226, "magnetic_order": "none"}, "notes_on_the_results": {"notes": ["What a shell has below the lowest energy that is counted, as in the 2s bands of N, O and F, is left out, so its count can be short. That limit may run through a band here, so the marks and centres of H 1s may depend on it.", "The remaining notes are on the crystal's structure and ground state.", "Its volume ends 6% smaller than in the measured structure from which it began. The calculation leaves out thermal and zero-point expansion."]}, "run_times": {"this_property": ["Our DFT code, r²SCAN+rVV10 single point with density of states (72 atoms, 60 k-points, 288-point k-mesh for the density of states): 3.9 min on 16 vCPUs (Intel Xeon)."]}}